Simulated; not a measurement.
{"formula": "GeSi", "crystal": "ordered SiGe", "space_group": "F-43m", "property": "how much a point defect lowers the lattice thermal conductivity", "of": {"defect": "O on Ge's site", "site": "4a (0, 0, 0)", "charge": 0, "unpaired_electrons": 0, "guest's_distance_from_that_site_in_r²SCAN_Å": 1.17, "masses_amu": {"O": 16.0, "Ge": 72.6}, "1e20_per_cm3_as_percent_of_the_atoms": 0.21}, "series": ["Defects on Ge's site in ordered SiGe, at a charge of 0, as scatterers of heat", "O on Ge's site in ordered SiGe, at each charge, as a scatterer of heat", "O on Ge's site in different crystals, at a charge of 0, as a scatterer of heat"], "method": {"programs": "VASP 6.6.1 for the forces, phono3py 4.13 for three-phonon scattering and the Boltzmann equation, FourPhonon 1.3 for four-phonon scattering, and our own scripts for the sum over the three lowest branches, isotope scattering (by Tamura's formula), relaxations, force constants and T-matrix", "steps": ["The defect's spin and starting structure were taken from a separate search of ours in VASP, among several structures. By that search's energies in r²SCAN, set against HSE06's band edges, this is its stable charge for Fermi levels from 0 to 0.61 eV above the valence-band top, in a gap of 1.09 eV.", "It was relaxed in r²SCAN in supercells of 64 and 216 sites, and from r²SCAN's structure in HSE06 and in PBEsol in 64, each at that method's own lattice constants. Since one k-point can distort a defect in the small supercell, r²SCAN relaxed it there with 4 symmetric ones, and the force that one alone then leaves was taken out of the other two methods' relaxations. Its distances and stretching constants are given for the large supercell in r²SCAN, and for the small one in the other two.", "In each of those, force constants were calculated for the guest and its first neighbours, and for any far-moved or spin-bearing atoms and their neighbours, by moves of ±0.02 Å, with symmetry used for equivalent atoms. In r²SCAN's small supercell that was done for the nearest 19 atoms, out to about the second neighbours, and every method takes the outer ones' part from there. HSE06 and PBEsol take the change from the small supercell to the large one from r²SCAN. Further out, to about 11 Å, the change in the force constants comes from the defect's strain and the pure crystal's third-order constants.", "Each phonon's rate of scattering is the T-matrix's, which holds to all orders for one defect in an endless crystal (after Mingo and others, 2010). It's averaged over the defect's orientations, multiplied by the concentration, and added to the phonon's other rates. A rate that is given for a frequency is a weighted mean over the phonons within about 12% of it, each scaled to it as the fourth power (or within about 20% and as the square, for the pure crystal's). So near a sharp resonance it can be far from the rate at that very frequency. Mass and bonds interfere, so their separate parts don't add up to the whole. A resonance here is a frequency at which one scattering channel's phase shift rises through an odd multiple of π/2, where that channel scatters as strongly as it can. It may be sharp or very broad, and is counted only if the shift goes on by at least 0.1π before it falls back. The shifts are found with the crystal's spectrum smoothed over about 0.2% of its highest frequency, so a resonance that needs a sharper feature of that spectrum, such as a flat band's edge, isn't counted. In 200 tests on coarser grids of frequencies and wavevectors, 96% gave the same result within 3%. In the others the lowest resonance moved by up to 60%, or was found on only one grid.", "The pure crystal was relaxed in each method, at 0 K and with no thermal expansion. HSE06's was relaxed in r²SCAN with the hybrid's change in the forces and stress added, as found in a supercell of 64 atoms.", "Its harmonic force constants come from moving each atom by ±0.02 Å, in r²SCAN in a supercell of 216 atoms. HSE06's and PBEsol's are those, plus the method's own difference from r²SCAN in 64 atoms. Each supercell has one k-point, away from Γ, and a cutoff of 420 eV. The host's Ge has its d shell in the PAW core. The dipoles' long-range part has VASP's Born charges in PBEsol, and the electronic permittivity in r²SCAN from our DFT code.", "Its third- and fourth-order constants were fitted to the forces in small, randomly shaken supercells, in r²SCAN and in PBEsol. HSE06 has no fit of its own. It takes r²SCAN's, with the third order multiplied by 1.01, the ratio of the two methods' cubic forces in one shaken supercell.", "The conductivity is the lattice's alone, with three-phonon, four-phonon and natural isotope scattering, and is a mean over directions unless one is named. Relaxation times were summed over a mesh of 29,791 wavevectors, except in the three lowest branches, which our own script summed over 6,000 distinct ones that crowd towards Γ. There the three- and four-phonon rates are interpolated, with the three-phonon ones near Γ calculated on meshes two and four times as fine. For longer waves than were calculated, both are taken to fall as the square of the frequency. What the full solution of the Boltzmann equation adds to the relaxation times' result was taken from a mesh of 9,261 wavevectors, and the tunnelling between branches was added."], "known_error": "This method missed our pass mark against measurements at 300 K. For 11 impurities that give few free carriers, r²SCAN's added thermal resistivity is typically off by a factor of 1.6, either way, where the mark was 1.5. The worst three are off by 2.5 to 3, and the conductivity itself typically by 22%. Of 21 pairs of their samples that differ clearly, 15 are in the right order. A twelfth impurity gave no result. The change in the force constants is cut off beyond the nearest atoms, in every method alike. Against r²SCAN's own forces for a frozen sound wave, on ten dopants, that put the bonds' part of the scattering off by about 10% in the middle of the acoustic band, and by a typical factor of 1.5 (2.7 at worst) at the lowest frequencies tested, either way. Against published calculations of 12 defects, r²SCAN's added resistivity is within 40% for nine. For three shallow dopants it's about two to four times smaller than theirs, which we haven't explained."}, "results": {"r²SCAN": {"mean_conductivity_at_300_K_W_per_m_K": {"pure": 128, "1e17 per cm³": 127, "1e18 per cm³": 117, "1e19 per cm³": 79.5, "1e20 per cm³": 33.3, "1e21 per cm³": 11.9}, "defects_per_cm3_that_lower_it_by": {"a tenth": 1.2e+18, "half": 2e+19}, "with_1e20_defects_per_cm3": {"fall_at_300_K_percent": 74, "added_thermal_resistivity_at_300_K_m_K_per_kW": 22, "conductivity_at_300_K_with_part_of_the_scattering_W_per_m_K": {"the change of mass alone": 87.3, "the change of the bonds alone": 32.2}, "other_conductivities_W_per_m_K": {"at 200 K": {"pure": 194, "with_defects": 46.1}, "at 400 K": {"pure": 95.0, "with_defects": 27.4}, "at 600 K": {"pure": 61.1, "with_defects": 21.2}, "with boundaries that limit free paths to 20 nm, at 300 K": {"pure": 10.5, "with_defects": 6.69}, "with boundaries that limit free paths to 100 nm, at 300 K": {"pure": 29.5, "with_defects": 11.7}, "with boundaries that limit free paths to 1000 nm, at 300 K": {"pure": 73.1, "with_defects": 17.7}}, "below_which_half_of_the_heat_is_carried_by_relaxation_times_at_300_K": {"frequency_THz": {"pure": 2.1}, "free_path_nm": {"pure": 780}}, "mean_scattering_rates_of_phonons_at_300_K_per_ns": {"0.5 THz": {"by_the_defects": 0.077, "by_their_mass_alone": 0.0058, "by_their_bonds_alone": 0.073, "in_the_pure_crystal": 0.74}, "1 THz": {"by_the_defects": 1.6, "by_their_mass_alone": 0.092, "by_their_bonds_alone": 1.6, "in_the_pure_crystal": 1.9}, "1.5 THz": {"by_the_defects": 16, "by_their_mass_alone": 0.47, "by_their_bonds_alone": 17, "in_the_pure_crystal": 2.6}, "2 THz": {"by_the_defects": 110, "by_their_mass_alone": 1.6, "by_their_bonds_alone": 150, "in_the_pure_crystal": 4.0}, "3 THz": {"by_the_defects": 75, "by_their_mass_alone": 13, "by_their_bonds_alone": 89, "in_the_pure_crystal": 22}, "4 THz": {"by_the_defects": 110, "by_their_mass_alone": 54, "by_their_bonds_alone": 120, "in_the_pure_crystal": 33}}}, "lowest_resonance": {"frequency_THz": 2.1}, "the_guest's_neighbours": [{"to": "2 Si", "distance_Å": 1.68, "stretching_constant_eV_per_Å2": 16.1}, {"to": "2 Si", "distance_Å": 3.08, "stretching_constant_eV_per_Å2": 0.3}], "Ge's_neighbours_in_the_pure_crystal": [{"to": "4 Si", "distance_Å": 2.4, "stretching_constant_eV_per_Å2": 7.3}], "principal_stiffnesses_against_moving_that_atom_alone_eV_per_Å2": {"O": [2.8, 5.0, 34.4], "Ge in the pure crystal": [12.7, 12.7, 12.7]}}, "HSE06": {"mean_conductivity_at_300_K_W_per_m_K": {"pure": 133, "1e17 per cm³": 132, "1e18 per cm³": 123, "1e19 per cm³": 85.9, "1e20 per cm³": 36.9, "1e21 per cm³": 13.7}, "defects_per_cm3_that_lower_it_by": {"a tenth": 1.4e+18, "half": 2.3e+19}, "with_1e20_defects_per_cm3": {"fall_at_300_K_percent": 72, "added_thermal_resistivity_at_300_K_m_K_per_kW": 20, "conductivity_at_300_K_with_part_of_the_scattering_W_per_m_K": {"the change of mass alone": 90.9, "the change of the bonds alone": 35.9}, "other_conductivities_W_per_m_K": {"at 200 K": {"pure": 203, "with_defects": 52.0}, "at 400 K": {"pure": 99.5, "with_defects": 30.1}, "at 600 K": {"pure": 64.4, "with_defects": 23.1}, "with boundaries that limit free paths to 20 nm, at 300 K": {"pure": 10.7, "with_defects": 6.67}, "with boundaries that limit free paths to 100 nm, at 300 K": {"pure": 30.5, "with_defects": 11.6}, "with boundaries that limit free paths to 1000 nm, at 300 K": {"pure": 75.5, "with_defects": 18.5}}, "below_which_half_of_the_heat_is_carried_by_relaxation_times_at_300_K": {"frequency_THz": {"pure": 2.2}, "free_path_nm": {"pure": 810}}, "mean_scattering_rates_of_phonons_at_300_K_per_ns": {"0.5 THz": {"by_the_defects": 0.062, "by_their_mass_alone": 0.0056, "by_their_bonds_alone": 0.058, "in_the_pure_crystal": 0.68}, "1 THz": {"by_the_defects": 1.1, "by_their_mass_alone": 0.089, "by_their_bonds_alone": 1.1, "in_the_pure_crystal": 1.9}, "1.5 THz": {"by_the_defects": 9.5, "by_their_mass_alone": 0.46, "by_their_bonds_alone": 11, "in_the_pure_crystal": 2.6}, "2 THz": {"by_the_defects": 86, "by_their_mass_alone": 1.5, "by_their_bonds_alone": 120, "in_the_pure_crystal": 3.8}, "3 THz": {"by_the_defects": 83, "by_their_mass_alone": 13, "by_their_bonds_alone": 94, "in_the_pure_crystal": 22}, "4 THz": {"by_the_defects": 120, "by_their_mass_alone": 53, "by_their_bonds_alone": 120, "in_the_pure_crystal": 30}}}, "lowest_resonance": {"frequency_THz": 2.2}, "the_guest's_neighbours": [{"to": "2 Si", "distance_Å": 1.69, "stretching_constant_eV_per_Å2": 15.8}, {"to": "2 Si", "distance_Å": 3.07, "stretching_constant_eV_per_Å2": 0.2}], "Ge's_neighbours_in_the_pure_crystal": [{"to": "4 Si", "distance_Å": 2.4, "stretching_constant_eV_per_Å2": 7.7}], "principal_stiffnesses_against_moving_that_atom_alone_eV_per_Å2": {"O": [2.9, 5.4, 34.1], "Ge in the pure crystal": [13.1, 13.1, 13.1]}}, "PBEsol": {"mean_conductivity_at_300_K_W_per_m_K": {"pure": 107, "1e17 per cm³": 107, "1e18 per cm³": 100, "1e19 per cm³": 72.8, "1e20 per cm³": 32.6, "1e21 per cm³": 12.1}, "defects_per_cm3_that_lower_it_by": {"a tenth": 1.7e+18, "half": 2.8e+19}, "with_1e20_defects_per_cm3": {"fall_at_300_K_percent": 70, "added_thermal_resistivity_at_300_K_m_K_per_kW": 21, "conductivity_at_300_K_with_part_of_the_scattering_W_per_m_K": {"the change of mass alone": 76.2, "the change of the bonds alone": 31.5}, "other_conductivities_W_per_m_K": {"at 200 K": {"pure": 168, "with_defects": 45.7}, "at 400 K": {"pure": 77.5, "with_defects": 26.4}, "at 600 K": {"pure": 48.1, "with_defects": 19.9}, "with boundaries that limit free paths to 20 nm, at 300 K": {"pure": 9.7, "with_defects": 5.88}, "with boundaries that limit free paths to 100 nm, at 300 K": {"pure": 26.1, "with_defects": 10.1}, "with boundaries that limit free paths to 1000 nm, at 300 K": {"pure": 61.0, "with_defects": 16.4}}, "below_which_half_of_the_heat_is_carried_by_relaxation_times_at_300_K": {"frequency_THz": {"pure": 1.9}, "free_path_nm": {"pure": 840}}, "mean_scattering_rates_of_phonons_at_300_K_per_ns": {"0.5 THz": {"by_the_defects": 0.085, "by_their_mass_alone": 0.0071, "by_their_bonds_alone": 0.08, "in_the_pure_crystal": 0.9}, "1 THz": {"by_the_defects": 1.5, "by_their_mass_alone": 0.11, "by_their_bonds_alone": 1.5, "in_the_pure_crystal": 2.1}, "1.5 THz": {"by_the_defects": 12, "by_their_mass_alone": 0.6, "by_their_bonds_alone": 16, "in_the_pure_crystal": 2.7}, "2 THz": {"by_the_defects": 89, "by_their_mass_alone": 2.3, "by_their_bonds_alone": 160, "in_the_pure_crystal": 7.5}, "3 THz": {"by_the_defects": 110, "by_their_mass_alone": 24, "by_their_bonds_alone": 110, "in_the_pure_crystal": 34}, "4 THz": {"by_the_defects": 120, "by_their_mass_alone": 58, "by_their_bonds_alone": 100, "in_the_pure_crystal": 35}}}, "lowest_resonance": "none up to 4.4 THz, below which over 90% of the pure crystal's heat is carried", "the_guest's_neighbours": [{"to": "2 Si", "distance_Å": 1.7, "stretching_constant_eV_per_Å2": 15.0}, {"to": "2 Si", "distance_Å": 3.03, "stretching_constant_eV_per_Å2": 0.3}], "Ge's_neighbours_in_the_pure_crystal": [{"to": "4 Si", "distance_Å": 2.41, "stretching_constant_eV_per_Å2": 7.2}], "principal_stiffnesses_against_moving_that_atom_alone_eV_per_Å2": {"O": [2.2, 4.2, 32.3], "Ge in the pure crystal": [12.0, 12.0, 12.0]}}}, "agreement": "At 300 K, 1e20 of these defects per cm³ lower the mean conductivity by 74% in r²SCAN, 72% in HSE06 and 70% in PBEsol. So the methods agree closely on the added resistivity, whose largest value is 1.14 times the smallest. Beside that of the Ge that it replaces, the guest's mean stiffness is 11% higher in r²SCAN, 8% higher in HSE06 and 8% higher in PBEsol. In every method the change of the bonds alone scatters more than that of mass. The lowest resonance is at 2.1 THz in r²SCAN and 2.2 THz in HSE06, but PBEsol has none in the range that was searched.", "structure": {"host": {"cell_in_Å": {"r²SCAN": {"a": 5.553}, "HSE06": {"a": 5.546}, "PBEsol": {"a": 5.56}}, "sites_in_r²SCAN": [["Ge", "4a", 0.0, 0.0, 0.0], ["Si", "4c", 0.25, 0.25, 0.25]], "starting_structure": "a calculated one from the Materials Project"}, "the_guest's_place_in_r²SCAN_as_fractions_of_the_cell": [0.0, 0.21, 0.0], "nearby_atoms_in_r²SCAN_in_Å_from_the_guest_with_x_along_a_and_y_in_the_plane_of_a_and_b": [["O", 0.0, 0.0, 0.0], ["Si", 1.16, 0.39, 1.16], ["Si", -1.16, 0.39, -1.16], ["Si", -1.1, -2.66, 1.1], ["Si", 1.1, -2.66, -1.1], ["Ge", 2.79, 1.68, -0.03], ["Ge", 0.03, 1.68, -2.79], ["Ge", -2.79, 1.68, 0.03], ["Ge", -0.03, 1.68, 2.79], ["Si", 1.42, 3.07, -1.42], ["Si", -1.42, 3.07, 1.42], ["Ge", -2.59, -1.13, -2.59], ["Ge", 2.59, -1.13, 2.59], ["Ge", 2.59, -1.22, -2.59], ["Ge", -2.59, -1.22, 2.59]]}, "notes": {"on all the methods": ["These values are for this defect alone, spread at random, with no clusters or precipitates. The higher concentrations may be far more than the crystal can dissolve.", "In r²SCAN the guest has moved 1.2 Å off the site of the Ge that it replaces, so it isn't a plain substitution, and is more like an interstitial beside a vacancy.", "Spin–orbit coupling is left out.", "In r²SCAN, the added resistivity at 1e20 per cm³ changes by 1.8% without the finest mesh of wavevectors, by relaxation times, and by 2.7% if the second neighbours' own force constants come from the strain alone.", "In the small supercell, one k-point leaves a force of up to 0.15 eV/Å in r²SCAN on the structure that was relaxed with several. So the defect feels its periodic images strongly there, and the other methods' differences from r²SCAN are less sure.", "The real material's atoms are disordered, which scatters phonons strongly. This ordered model conducts much better, so a defect lowers its conductivity by a larger share.", "The pure crystal's own force constants and scattering rates were calculated once beforehand, in 105 core-hours, which the runs below leave out."], "on r²SCAN": ["Left free, it lost some of the symmetry of r²SCAN's structure in the small supercell, but gained under 1 meV by that. The single k-point lacks that symmetry too and is the likely cause, so it was relaxed again with the symmetry held, and that is the structure used."], "on PBEsol": ["Its highest filled level lies only 0.31 eV below the lowest empty one of that spin. The force constants are sensitive to that gap, and phonons may also scatter by exciting the electrons, which is left out.", "Left free, it lost some of the symmetry of r²SCAN's structure in the small supercell, but gained only 1 meV by that. The single k-point lacks that symmetry too and is the likely cause, so it was relaxed again with the symmetry held, and that is the structure used."]}, "run_times": ["r²SCAN relaxation in VASP, 3 runs (64 to 216 atoms): 715 to 1,605 s each on 32 vCPUs (AMD EPYC, Intel Xeon).", "r²SCAN relaxation in VASP (64 atoms): 49 s on 16 vCPUs (AMD EPYC).", "r²SCAN force constants in VASP, 2 runs (64 atoms): 1,647 to 1,760 s each on 16 vCPUs (AMD EPYC, Intel Xeon).", "the change in the force constants, and the supercell's stability, 7 runs: 1 to 2 s each on 4 vCPUs (AMD EPYC).", "r²SCAN force constants in VASP, 7 runs (216 atoms): 777 to 2,118 s each on 32 vCPUs (AMD EPYC, Intel Xeon).", "the T-matrix, and the Boltzmann equation in phono3py, 3 runs: 288 to 405 s each on 16 vCPUs (AMD EPYC, Intel Xeon).", "the scattering's phase shifts, for any resonances, 3 runs: 75 to 101 s each on 16 vCPUs (AMD EPYC).", "HSE06 relaxation in VASP (64 atoms): 557 s on 16 vCPUs (AMD EPYC).", "HSE06 force constants in VASP, 5 runs (64 atoms): 1,051 to 2,157 s each on 16 vCPUs (AMD EPYC, Intel Xeon).", "PBEsol relaxation in VASP, 2 runs (64 atoms): 86 to 167 s each on 16 vCPUs (Intel Xeon).", "PBEsol force constants in VASP, 2 runs (64 atoms): 496 to 568 s each on 16 vCPUs (AMD EPYC)."]}